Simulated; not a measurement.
{"formula": "TbP5O14", "space_group": "P2_1/c", "property": "band gap", "method": {"name": "HSE06, without phonons or spin–orbit coupling", "program": "our DFT code"}, "notes": ["Real 4f levels can lie within the gap, and absorb light below it.", "The remaining notes are on the crystal's structure and ground state.", "Tb is calculated as trivalent, with its 4f electrons held in the core, so their moment and levels are left out. Its PAW file is pslibrary's, regenerated with an added f projector that was set by agreement with VASP."], "values": {"band_gap_eV": 7.53, "gap_type": "direct", "valence_top_at": "Γ", "conduction_bottom_at": "Γ", "least_direct_gap_eV": 7.53}, "structure": {"cell": {"a": 8.728, "b": 8.876, "c": 12.895, "beta": 90.62}, "sites": [["Tb", "4e", 0.2224, 0.1906, 0.0015], ["P", "4e", 0.0098, 0.5068, 0.7008], ["P", "4e", 0.1835, 0.7438, 0.5001], ["P", "4e", 0.2522, 0.5461, 0.1657], ["P", "4e", 0.2747, 0.5514, 0.8355], ["P", "4e", 0.492, 0.0034, 0.8295], ["O", "4e", 0.0293, 0.687, 0.9938], ["O", "4e", 0.0859, 0.1192, 0.8539], ["O", "4e", 0.0892, 0.1174, 0.1476], ["O", "4e", 0.087, 0.5695, 0.2079], ["O", "4e", 0.1316, 0.6015, 0.7691], ["O", "4e", 0.2084, 0.5795, 0.4992], ["O", "4e", 0.2656, 0.0975, 0.3838], ["O", "4e", 0.2782, 0.0947, 0.609], ["O", "4e", 0.2756, 0.6934, 0.1011], ["O", "4e", 0.2941, 0.6864, 0.9122], ["O", "4e", 0.3605, 0.5791, 0.26], ["O", "4e", 0.4139, 0.5824, 0.7635], ["O", "4e", 0.4156, 0.1163, 0.1211], ["O", "4e", 0.4211, 0.1255, 0.8902]], "relaxed_in": "r²SCAN", "starting_structure": "a calculated one from the Materials Project"}, "ground_state": {"method": "r²SCAN", "program": "our DFT code", "energy_above_hull_meV_per_atom": 0, "band_gap_eV": 6.32, "magnetic_order_without_4f_moments": "none"}, "notes_on_the_results": {"notes": ["The remaining notes are on the crystal's structure and ground state.", "Tb's filled 4f level can really lie above the anions' bands, and narrow the gap greatly. Tb₂O₃'s measured optical gap is 3.8 eV (quoted by Gillen et al., arXiv:1208.0503), while in our test HSE06 gave 5.1 with Tb's 4f shell frozen."], "on_the_method": {"known_error": "In our tests on 19 crystals other than halides to which it gave over 6 eV, HSE06 missed the measured gap, mostly an edge of absorption, by 0.65 eV on average, and was usually too narrow."}}, "run_times": {"this_property": ["Our DFT code, HSE06 single point with band energies (80 atoms, 8 k-points, bands at 4 k-points): 10 min on 32 vCPUs (AMD EPYC)."]}}